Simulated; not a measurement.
{"formula": "ZrS2", "space_group": "P-3m1", "property": "the optical frequencies, with the atoms that move in each", "method": {"name": "lattice dynamics at Γ, starting from the crystal as relaxed in BLYP", "program": "our DFT code", "run_in": "BLYP", "as_run": ["Our DFT code calculated the vibrations at Γ by perturbation theory in BLYP, for the relaxed crystal."], "in_general": "The harmonic frequencies at the zone centre of the primitive cell are calculated in the ground state's own method and magnetic order, for a metal or an insulator. They leave out the longitudinal shift, anharmonicity and the rest of the zone, so they can't show that a crystal is stable. Against 15 or more crystals' measurements, r²SCAN's and HSE06's highest frequency was typically 2 or 3% off, more if soft. Our DFT code gives the force constants, or VASP the forces on displaced atoms, from which our own scripts take them. The scripts impose the crystal's symmetry and the acoustic sum rule, and find the modes."}, "notes": ["Our DFT code calculated the vibrations at Γ by perturbation theory in BLYP, for the relaxed crystal."], "caution": "Some of these results are doubtful; see the notes after them.", "values": {"lowest_optical_vibration_at_Γ_in_cm⁻¹": 126, "highest_vibration_at_Γ_without_the_longitudinal_shift_in_cm⁻¹": 313}, "structure": {"cell": {"a": 3.763, "c": 10.908}, "sites": [["Zr", "1a", 0, 0, 0], ["S", "2d", "1/3", "2/3", 0.1319]], "relaxed_in": "BLYP", "starting_structure": "a calculated one from the Materials Project"}, "notes_on_the_results": {"notes": ["Optical vibrations at Γ in cm⁻¹, each with the element that has the largest share of its kinetic energy: 126 (×2, 59% S), 235 (×2, 100% S), 295 (100% S), 313 (59% S). In a polar crystal these are the transverse frequencies.", "Each element's frequency in cm⁻¹, if one of its atoms moved in every primitive cell, all in step, with the other atoms held, as a root mean square over sites and directions: Zr 134 and S 214. That leaves out the forces between an atom and its own copies, the nearest 3.8 Å away, so an atom that moved alone could be far faster. The root mean square of all the frequencies at Γ, with the three acoustic ones as zero, is 191 cm⁻¹."], "on_the_method": {"caveats": ["Its layers, chains or molecules are all but unbound in this functional, so its volume probably depends on where the relaxation stopped."]}}, "run_times": {"this_calculation": ["Our DFT code, BLYP DFPT Γ-point phonons with their ground state (3 atoms, 144 k-points): 7 s on 4 vCPUs (AMD EPYC)."]}}